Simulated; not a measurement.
{"formula": "Ca2Zn2Ge", "space_group": "C2/m", "property": "orbital make-up of the electronic states", "method": {"name": "r²SCAN, with Löwdin's projections of the states", "program": "our DFT code", "known_error": "In our tests on 61 crystals, our DFT code and VASP agreed within 0.05 eV on a centre and 1 point on a share nine times in ten, but another choice of orbitals often changes a share by 10 to 60% of itself, and typically moves a centre by 0.1 eV, or by 0.3 for an early metal's d and 0.7 for a metal's p."}, "notes": ["Our DFT code projects the states on free atoms' orbitals, made orthogonal by Löwdin's method, and our own script averages over energy, so counts and shares are approximate.", "A shell's centre is the mean energy of the middle 80% of its filled states, over all its element's atoms, and its marks are the means around their 10% and 90% points. Its count includes its share of the bonds, so a formally empty shell has one too.", "In our tests against measurement (in arXiv:1505.05245 and arXiv:2007.11150), r²SCAN put the d states of Zn and Cd 1.6 to 3.2 eV too high.", "Energies are from the Fermi level, and states are counted down to −17 eV. A shell may have gaps between its marks, so its centre is a mean and needn't be a level. Weight in a distant band can pull a mark far out, and the centre too.", "Densities of states are of both spins, and are converged to about 5%, except beside narrow peaks and in dips. Those at the Fermi level are averaged over about 0.1 eV, so beside a steep edge they take in its tail.", "The empty d shell of Ca is projected on for the shares, and not for the counts.", "The d shell of Ca is wide enough to take in part of the neighbours' states, so its weight at the Fermi level can be too high."], "caution": "Some of these results are doubtful; see the notes after them.", "values": {"filled_shells": {"Zn 3d": {"electrons_per_atom": 10.0, "centre_eV": -7.5, "lower_mark_eV": -7.7, "upper_mark_eV": -7.2}, "Ge 4s": {"electrons_per_atom": 1.8, "centre_eV": -8.5, "lower_mark_eV": -9.9, "upper_mark_eV": -3.8}, "Ge 4p": {"electrons_per_atom": 4.3, "centre_eV": -2.4, "lower_mark_eV": -5.4, "upper_mark_eV": -0.8}}, "states_at_the_fermi_level_per_eV_per_atom": 0.29, "mean_states_per_eV_per_atom_in_ranges_from_the_fermi_level": {"−1.5 to 0 eV": 0.44, "−0.3 to 0 eV": 0.3, "0 to 0.3 eV": 0.35, "0 to 1.5 eV": 0.49}, "shares_at_the_fermi_level_percent": {"Ca 3d": 45, "Ge 4p": 14, "Ge 4s": 1, "Zn 3d": 1, "the rest": 40}, "states_at_the_fermi_level_per_eV_per_atom_of_its_element": {"Ca 3d": 0.32, "Zn 3d": 0.005, "Ge 4s": 0.011, "Ge 4p": 0.21}}, "structure": {"cell": {"a": 10.601, "b": 4.345, "c": 10.961, "beta": 116.6}, "sites": [["Ca", "4i", 0.0214, 0, 0.3424], ["Ca", "4i", 0.1972, 0, 0.112], ["Zn", "4i", 0.3587, 0, 0.4455], ["Zn", "4i", 0.4927, 0, 0.113], ["Ge", "4i", 0.2763, 0, 0.6657]], "relaxed_in": "r²SCAN", "starting_structure": "a calculated one from the Alexandria database"}, "ground_state": {"method": "r²SCAN", "program": "our DFT code", "energy_above_hull_meV_per_atom": 61, "magnetic_order": "none"}, "notes_on_the_results": {"notes": ["Within 1.5 eV of the Fermi level the density of states, per eV and atom and averaged over about 0.1 eV, is highest (0.66) at −1.10 eV. It stays above half of that from −1.98 to −0.63 eV, which reaches beyond those 1.5 eV. Within 1.5 eV of the Fermi level it is lowest (0.29) at −0.05 eV.", "The rest of the states lies in shells that aren't named, such as most elements' outer s, or in no orbital, as between the atoms. At the Fermi level it is so large that the named shells are a poor description. Most metals' empty p shells aren't projected on, so their neighbours' counts and shares take in part of that weight."]}, "run_times": {"this_property": ["Our DFT code, r²SCAN single point with density of states, 2 runs (10 atoms, 9×9×9 k-mesh, 17×17×17 k-mesh for the density of states): 1.8 to 1.9 min each on 16 vCPUs (AMD EPYC).", "Of these, the runs added for the analysis of the shells (methods run: r²SCAN) used 29 vCPU-minutes.", "Of these, the runs added for the analysis of the Fermi level (methods run: r²SCAN) used 30 vCPU-minutes.", "A calculation may also rest on runs that weren't added for it."]}}